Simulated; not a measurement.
{"formula": "Sr5Se4S", "space_group": "I4/mmm", "property": "band gap under pressure", "method": {"name": "r²SCAN+rVV10, from cells of slightly less and more volume with the shape and atoms relaxed, at 0 K", "program": "dft", "known_error": "In our tests of r²SCAN on nine mostly stiff crystals without moments, the gap's dE/d ln V was on average 1.0 eV from the measured one and its dE/dP 7 meV per GPa, though a soft crystal's error per GPa can be many times that."}, "notes": ["The remaining notes are on the crystal's structure and ground state.", "The gap in r²SCAN+rVV10 is typically 20 to 30% too narrow, by our tests."], "values": {"gap_slope_with_pressure_meV_per_GPa": -44.3, "gap_slope_with_log_volume_eV": 2.13, "least_direct_gap_slope_with_log_volume_eV": 2.06, "hydrostatic_bulk_modulus_GPa": 48.0}, "structure": {"cell": {"a": 4.384, "c": 30.978}, "sites": [["Sr", "2a", 0, 0, 0], ["Sr", "4e", 0, 0, 0.1998], ["Sr", "4e", 0, 0, 0.4022], ["Se", "4e", 0, 0, 0.0992], ["Se", "4e", 0, 0, 0.3008], ["S", "2b", 0, 0, 0.5]], "relaxed_in": "r²SCAN+rVV10", "starting_structure": "a calculated one from the Alexandria database"}, "ground_state": {"method": "r²SCAN+rVV10", "program": "dft", "energy_above_hull_meV_per_atom": 7, "band_gap_eV": 2.6, "magnetic_order": "none"}, "notes_on_the_results": {"notes": ["With 2% less and more volume (steps of 0.02 in ln V), and the shape and atoms relaxed, the pressure changes by +1.00 and −0.92 GPa, which is a bulk modulus of 48.0 GPa. Each 1% of volume changes a by 0.33% and c by 0.33%.", "The r²SCAN+rVV10 gap changes by −44 meV when squeezed and by +41 meV when stretched, so dE/d ln V is 2.13 eV and dE/dP is −44.3 meV per GPa.", "The least direct gap changes by −43 meV when squeezed and by +39 meV when stretched, so its dE/d ln V is 2.06 eV and its dE/dP is −42.9 meV per GPa."]}, "run_times": {"this_property": ["r²SCAN+rVV10 relaxation in a fixed cell, 5 runs (10 atoms, 144 k-points): from 7 s (1 step) to 16 s (3 steps) on 16 vCPUs (AMD EPYC), summing to 52 s.", "r²SCAN+rVV10 single point with band energies, 3 runs (10 atoms, bands at 35 k-points): from 16 s (49 k-points) to 19 s (25 k-points) on 4 vCPUs (AMD EPYC), summing to 52 s.", "Together these used 17 vCPU-minutes."]}}